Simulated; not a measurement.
{"formula": "Ca2Pt3Ge5", "space_group": "Cmc2_1", "property": "electric field gradients and quadrupole couplings", "method": {"name": "r²SCAN", "program": "dft", "known_error": "These runs use's own PAW data, which differ from the ground state's."}, "notes": ["The gradients are for atoms at rest. Vzz is the tensor's principal value of largest size. A coupling is the size of eQVzz/h, for the isotope's tabulated quadrupole moment Q (Stone, IAEA, INDC(NDS)-0833, 2021). A site's number counts its element's sites in the structure's order.", "Spin–orbit coupling is left out, which can move the gradients at and beside Pt. In our tests it moved some heavy elements' by next to nothing, and Bi's in Bi₂Se₃ by over half."], "caution": "Some of these results are doubtful; see the notes after them.", "values": {"sites": {"Ca1": {"Vzz_1e21_V_per_m2": -0.53, "asymmetry": 0.52, "isotope": "43Ca", "quadrupole_coupling_size_MHz": 0.52, "highest_NQR_line_MHz": 0.108}, "Ca2": {"Vzz_1e21_V_per_m2": 1.61, "asymmetry": 0.34, "isotope": "43Ca", "quadrupole_coupling_size_MHz": 1.59, "highest_NQR_line_MHz": 0.337}, "Pt1": {"Vzz_1e21_V_per_m2": 7.52, "asymmetry": 0.29, "Vzz_axis": "towards a neighbouring Ge"}, "Pt2": {"Vzz_1e21_V_per_m2": -1.98, "asymmetry": 0.31, "Vzz_axis": "along a"}, "Pt3": {"Vzz_1e21_V_per_m2": -6.32, "asymmetry": 0.94, "Vzz_axis": "along a"}, "Ge1": {"Vzz_1e21_V_per_m2": 11.9, "asymmetry": 0.07, "isotope": "73Ge", "quadrupole_coupling_size_MHz": 56.2, "highest_NQR_line_MHz": 9.36}, "Ge2": {"Vzz_1e21_V_per_m2": 5.26, "asymmetry": 0.85, "isotope": "73Ge", "quadrupole_coupling_size_MHz": 24.9, "highest_NQR_line_MHz": 3.9}, "Ge3": {"Vzz_1e21_V_per_m2": 7.93, "asymmetry": 0.33, "isotope": "73Ge", "quadrupole_coupling_size_MHz": 37.6, "highest_NQR_line_MHz": 6.21}, "Ge4": {"Vzz_1e21_V_per_m2": -5.04, "asymmetry": 0.58, "isotope": "73Ge", "quadrupole_coupling_size_MHz": 23.9, "highest_NQR_line_MHz": 3.88}, "Ge5": {"Vzz_1e21_V_per_m2": -3.42, "asymmetry": 0.23, "isotope": "73Ge", "quadrupole_coupling_size_MHz": 16.2, "highest_NQR_line_MHz": 2.69}}}, "structure": {"cell": {"a": 4.279, "b": 24.761, "c": 6.916}, "sites": [["Ca", "4a", 0, 0.0197, 0], ["Ca", "4a", 0, 0.3238, 0.0105], ["Pt", "4a", 0, 0.1067, 0.7305], ["Pt", "4a", 0, 0.2794, 0.5202], ["Pt", "4a", 0, 0.4438, 0.7853], ["Ge", "4a", 0, 0.1014, 0.3637], ["Ge", "4a", 0, 0.2055, 0.8102], ["Ge", "4a", 0, 0.2077, 0.2276], ["Ge", "4a", 0, 0.3831, 0.4736], ["Ge", "4a", 0, 0.4522, 0.1646]], "relaxed_in": "r²SCAN", "starting_structure": "a calculated one from the Alexandria database"}, "ground_state": {"method": "r²SCAN", "program": "dft", "energy_above_hull_meV_per_atom": 31, "magnetic_order": "none"}, "notes_on_the_results": {"notes": ["At Pt2, a coarser mesh of k-points changes the gradient by 10%.", "At Pt3, a coarser mesh of k-points changes the gradient by 6%.", "By Löwdin's projections in the DFT code, Pt1's d orbitals hold 8.96 electrons, and dxy + dx²−y² − (dxz + dyz)/2 − dz² is +0.07, with z along the axis of Vzz; Pt2's d orbitals hold 8.91 electrons, and dxy + dx²−y² − (dxz + dyz)/2 − dz² is +0.06, with z along the axis of Vzz; Pt3's d orbitals hold 8.97 electrons, and dxy + dx²−y² − (dxz + dyz)/2 − dz² is +0.02, with z along the axis of Vzz. These counts move charge from anions to cations, so they compare only between sites with like neighbours, and to about 0.03 electron. A positive imbalance makes Vzz more positive, but uneven p orbitals, which aren't counted, often outweigh it.", "The gradient at Pt1, Pt2 and Pt3 is what is left of large parts that cancel.", "At Ca1, Ca2, Ge1, Ge2, Ge3, Ge4 and Ge5, a coarser mesh of k-points may change the gradient by up to a quarter, or by 0.04 × 10²¹ V/m² where it is small.", "We haven't compared a gradient at Pt1, Pt2 and Pt3 with measurement, so the known error doesn't cover it.", "Where the asymmetry is near 1, Vzz's sign and axis say little.", "The remaining notes are on the crystal's structure and ground state.", "Another structure of this formula, one from OQMD in space group Ibam, lies 28 meV per atom below the crystal."]}, "run_times": {"this_property": ["r²SCAN single point with electric field gradients (20 atoms, 560 k-points): 3.2 min on 4 vCPUs (Intel Xeon).", "r²SCAN single point with electric field gradients on a coarser k-mesh as a check (20 atoms, 288 k-points): 4.1 min on 4 vCPUs (Intel Xeon).", "r²SCAN single point (20 atoms, 288 k-points): 91 s on 16 vCPUs (Intel Xeon).", "Together these used 54 vCPU-minutes."]}}